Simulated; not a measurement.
{"film": "amorphous InGaZnO₄ of low density (5.53 g/cm³)", "defect": "one added Cl", "series": "Added Cl atoms in amorphous InGaZnO₄ of low density (5.53 g/cm³), from site to site", "method": "Plane-wave PAW DFT in our DFT code, at the one k-point (¼, ¼, ¼) and at the film's own fixed lattice. r²SCAN found the structures, with the middle of a smooth cutoff at 330 eV in the searches and then at 540 eV. HSE06, DD-PBE0 and HISS are single points at those structures, at 510 eV. DD-PBE0 has 1/ε∞ = 0.292 of exact exchange, by the film's calculated ε∞, and HISS is a double range-separated hybrid. An even number of electrons was relaxed without spin, and then tested for a lower magnetic state in r²SCAN, but not in the hybrids. \"HSE06, relaxed\" is no single point, but has each structure converged again in HSE06. At each charge DFT relaxed starting structures about the site. Where a first round of those gave a form of the wanted sort, with an even number of electrons, a learned potential proposed more. The lowest form of that sort was taken, which needn't be the lowest in the cell. Where hops were searched, it then settled, step by step, into any lower minimum that it reaches with its charge kept, either over less than 0.2 eV or, if that minimum is no hop away, by a way no higher than its lowest hop. The film wasn't annealed about it. Only the ion Cl⁻ was searched, between the film's atoms or in the place of an O that it pushes out. The first starts lay within about 3.5 Å of the chosen O, and were followed wherever they relaxed to. A formation energy has the Fermi level at the same method's conduction edge, counts Cl from ½Cl₂ at rest, and has Kumagai and Oba's correction for a charge's images. The edges are from a 2×2×2 mesh through Γ. Electrons that spread over more than a quarter of the atoms are the band's, and give no value. Atoms' charges and spins, lengths and harmonic wavenumbers are r²SCAN's, the last with all but the defect's own atoms held. A free energy adds the ideal gases, those atoms' modes and an O₂'s spin states, less the chosen O's three modes for each O of the film that those atoms include or replace, and no other change in the film's vibrations or edges. To see whether the glass itself had relaxed, each of r²SCAN's forms was undone and relaxed, which can miss a gain. A form one hop away wasn't, and may include one. It's the end of a hop that was recorded, and others may end lower. In, Ga and Zn count as bonded to O, F or N within 2.65, 2.35 and 2.5 Å, and to Cl within 0.35 more. Two anions are bonded within 2.1 Å, or 2.3 with Cl. A metal's count of O leaves out an added O₂. Its bond to O is broken or made if it passes that length by 0.15 Å on both sides. Coordinates are in Å from the middle of the defect's anions, or from the O that has most of a lone hole, as are a form's distances to the chosen site and to other forms. The film's change leaves out any atom that is added or taken out, with its bonds.", "film's_making": "The film is modelled by 8 cubic, periodic and stoichiometric cells of 168 atoms, with no surface and no hydrogen of their own. A learned potential cooled each from a melt, at 10 K/ps from 1,900 to 700 K, in a swollen box that it then released, which left it less dense, with wider voids. r²SCAN relaxed the cells to zero pressure, though a cube keeps a shear stress of about 1 GPa, and aged them: it put a vacancy (neutral, and +2) or a proton at each O, or a hydride beside each metal atom, relaxed, undid that and relaxed again, and kept any form that was over 0.04 eV lower with no O–O or metal–metal bond. A wider search can still find lower ones. A sputtered or ALD film isn't made so, and its structure may differ.", "known_errors": "At 30 sites of ten such defects in three compositions, r²SCAN's search was repeated with up to twice the starts and other random shakes. Of their 55 forms, 51 kept their energy within 0.05 eV. The other four differed by 0.3 to 0.5 eV (20 to 35% of r²SCAN's mean gap), two each way, so a search can miss a lower form. In cells four times as large, relaxed again in r²SCAN at the lower cutoff and with no new search, 55 formation energies moved by 0.13 eV, and 39 levels by 0.12 (root mean squares; both about 9% of that gap). Those of charged added O, of two holes and of two trapped electrons moved by up to 0.5. At the same structures, 16 r²SCAN levels differed in VASP by 0.04 eV, and 47 formation energies by 0.08 (root mean squares; 3 and 6% of that gap).", "lab_check": "No energy or level of this defect in an amorphous film was compared with a measurement, so those and their trends with composition are unchecked. In crystals, the enthalpies of making ZnCl₂, GaCl₃ and InCl₃ from their metals' oxides and Cl₂, with O₂ given off, were compared with measured ones, at 298 K and with r²SCAN's harmonic modes. HSE06's were 0.06 eV off for each Cl (a root mean square; 25% of these small enthalpies), within our bar of 0.2 eV, r²SCAN's 28%, DD-PBE0's 24% and HISS's 9%. HSE06's changes between metals were off by 12% of the measured changes, within our bar of 50%. None has dispersion, which would lower these open crystals, so errors may cancel there. HSE06's gap of amorphous InGaZnO₄ is 21% under measured ones, and DD-PBE0's and HISS's are 8 to 9% over.", "cell": {"atoms": "In24 Ga24 Zn24 O96", "side_Å": 13.27, "film's_density_g/cm³": 5.53}, "site": "cell 6, site 156, an O that was chosen at random, apart from its cell's others", "cell's_gap_eV": {"r²SCAN": 1.4, "HSE06": 2.57, "DD-PBE0": 3.68, "HISS": 3.44, "HSE06, relaxed": 2.65}, "calculated_static_permittivity_in_the_correction": 11.0, "charges": [{"charge": "−1", "starting_structures": "45", "it_is": "a chloride ion", "its_anions": [{"atom": "Cl", "its_metals_(and_how_many_O_each_has)": "Zn at 2.32 Å (3 O)", "Bader_charge_e": -0.7}], "from_the_chosen_site_Å": 4.87, "film's_change": {"furthest_move": "O by 0.79 Å", "move_over_0.5_Å": "1 O and 1 Zn", "bonds_broken": "1 Zn–O"}, "atoms_within_3.5_Å_xyz": "Cl 0.00 0.00 0.00; Zn 1.60 1.38 0.94; Zn 2.56 -1.34 0.03; O 2.46 -0.43 -1.81; O 2.80 -0.11 1.46; In 2.04 1.57 -2.14; O -0.87 -0.75 -3.27; O 1.00 2.10 2.60", "its_own_atoms'_wavenumbers_cm⁻¹": [223, 121, 75], "formation_energy_eV": {"r²SCAN": -1.23, "HSE06": -1.18, "DD-PBE0": -1.66, "HISS": -1.59, "HSE06, relaxed": -1.21}, "of_which_the_images'_correction_in_r²SCAN_eV": 0.13, "to_add_for_a_free_energy_eV": {"against": "1 bar of Cl₂", "100 °C": 0.3}}], "note_on_the_runs": "A run of rough relaxations has up to four, with the time of all and the steps of the longest.", "run_times": ["rough r²SCAN relaxations of a search, in our DFT code, 13 runs (168 to 169 atoms): 63 to 2,209 s each on 4 vCPUs (AMD EPYC, Intel Xeon).", "relaxations with a learned potential, and not DFT (169 atoms): 8 s on one shared H100.", "r²SCAN relaxation and single point, in our DFT code, 2 runs (168 to 169 atoms): 211 to 602 s each on 8 vCPUs (AMD EPYC, Intel Xeon).", "single points in HSE06, DD-PBE0, HISS, with the search for lower states, in our DFT code (169 atoms): 44 s on one H100.", "HSE06 relaxation and single point, in our DFT code (169 atoms): 33 s on one H100.", "r²SCAN force constants by finite differences, in our DFT code, 2 runs (168 to 169 atoms): 321 to 627 s each on 8 vCPUs (AMD EPYC, Intel Xeon).", "the molecule Cl₂ in each method, with its modes, in our DFT code (2 atoms): 701 s on 8 vCPUs (Intel Xeon).", "rough r²SCAN relaxations of a search, in our DFT code (168 atoms): 55 s on 8 vCPUs (AMD EPYC).", "single points in HSE06, DD-PBE0, HISS, with the search for lower states, in our DFT code (168 atoms): 51 s on one H200.", "HSE06 relaxation and single point, in our DFT code (168 atoms): 20 s on one H200.", "single points in r²SCAN, HSE06, DD-PBE0, HISS, with the search for lower states, in our DFT code (168 atoms): 166 s on one H200.", "single points in HSE06, with the search for lower states, in our DFT code (168 atoms): 36 s on one H200."]}